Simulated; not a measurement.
{"formula": "V4NiAuC2", "space_group": "P-6m2", "property": "Mössbauer parameters", "of": {"nucleus": "197Au"}, "method": {"name": "r²SCAN", "program": "dft", "known_error": "Those of linear gold(I) were 11 to 38% too small, and those of square-planar gold(III) up to 1.9 mm/s off, most of all where the measured one is near zero. These runs use the DFT code's usual PAW data, as the ground state did."}, "notes": ["The hyperfine field rests on the calculated magnetic order, leaves out its orbital and dipolar parts, which can be as large, and isn't given as a value. It has hardly been tested at this nucleus, and may be several times off.", "Spin–orbit coupling is left out, which can move the gradients at and beside Au. In our tests it moved some heavy elements' by next to nothing, and Bi's in Bi₂Se₃ by over half.", "The gradients are those of the magnetic state, whose order, uneven filling of the orbitals or slight distortion can give a site a gradient or an asymmetry that the structure's symmetry forbids.", "The line was fitted to shifts from −1.47 to +2.45 mm/s, so one outside that range may be further off."], "caution": "The crystal's structure or ground state is in some doubt; see the notes after the results.", "values": {"sites": {"Au": {"isomer_shift_mm_per_s": null, "quadrupole_splitting_mm_per_s": -1.8, "Vzz_1e21_V_per_m2": -17.0, "asymmetry": 0, "Vzz_axis": "along c", "contact_hyperfine_field_T": null}}}, "structure": {"cell": {"a": 2.887, "c": 12.833}, "sites": [["V", "2g", 0, 0, 0.3234], ["V", "2h", "1/3", "2/3", 0.1509], ["Ni", "1a", 0, 0, 0], ["Au", "1d", "1/3", "2/3", 0.5], ["C", "2i", "2/3", "1/3", 0.238]], "relaxed_in": "r²SCAN", "starting_structure": "a calculated one from the Open Quantum Materials Database"}, "ground_state": {"method": "r²SCAN", "program": "dft", "energy_above_hull_meV_per_atom": 83, "magnetic_order": "ferromagnetic", "kind_of_order_is_decided_in_this_method": false}, "notes_on_the_results": {"notes": ["The parameters are for atoms at rest. Velocities are for the γ ray of 77.3 keV. The splitting has the sign of eQVzz, for the ground level's tabulated quadrupole moment Q of +547 mb (Stone, IAEA, INDC(NDS)-0833, 2021).", "At Au the isomer shift comes out as +2.54 mm/s.", "At Au the calculation gives a contact hyperfine field of +4.2 T, counted as positive along the crystal's net spin moment.", "By Löwdin's projections in the DFT code, Au's d orbitals hold 9.60 electrons, and dxy + dx²−y² − (dxz + dyz)/2 − dz² is +0.07, with z along the axis of Vzz. These counts move charge from anions to cations, so they compare only between sites with like neighbours, and to about 0.03 electron. A positive imbalance makes Vzz more positive, but uneven p orbitals, which aren't counted, often outweigh it.", "The isomer shift is against a source in Pt, from the density at the nucleus by a straight line that is fitted to the measured shifts of 12 sites. It misses those by nearly a fifth of their range, so the shift isn't given as a value.", "The remaining notes are on the crystal's structure and ground state.", "The magnetic order is undecided, since the lowest states are too close to rank with confidence. DFT often gives a metal weak moments that the real one lacks, so this one's may not be real."]}, "run_times": {"this_property": ["r²SCAN single point with electric field gradients (8 atoms, 5,488 k-points, spin-polarised): 3.3 min on 4 vCPUs (Intel Xeon).", "r²SCAN single point with electric field gradients on a coarser k-mesh as a check (8 atoms, 2,420 k-points, spin-polarised): 5.2 min on 4 vCPUs (Intel Xeon).", "r²SCAN single point (8 atoms, 1,156 k-points, spin-polarised): 3.3 min on 4 vCPUs (Intel Xeon).", "Together these used 47 vCPU-minutes."]}}